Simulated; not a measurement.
{"material": "amorphous Si₄₇B₂₅Zn₁₆La₁₂ oxide", "nominal_atomic_percent": {"B": 9.42, "La": 4.52, "O": 62.34, "Si": 17.7, "Zn": 6.03}, "how_its_cells_were_made": "The learned potential PET-MAD-S 1.6 cooled 6 melts of about 100 atoms (starting temperature 4200 to 4400 K) at 110 to 120 K/ps, with its pressure corrected to DFT's, to 45% of their starting temperature, and then to 300 K in a few ps. VASP, in r²SCAN+rVV10 without spin, then relaxed each glass's atoms and volume at 0 K. Springs kept the hot anions from pairing. So fast a quench leaves more disorder than a real glass has, and the composition may really crystallise or unmix.", "cell": "Number 3 of 6. One cell's values scatter about the glass's.", "atoms_in_the_cell": {"B": 9, "La": 5, "O": 61, "Si": 17, "Zn": 6}, "structure": {"method": "A learned potential's quench, last relaxed in r²SCAN+rVV10 by our DFT code.", "cubic_cell_side_angstrom": 10.817, "positions_angstrom": {"B": [[10.23, 4.84, 0.39], [6.37, 2.65, 2.8], [3.07, 7.09, 0.05], [5.59, 4.65, 7.01], [7.34, 1.71, 9.47], [1.15, 0.79, 10.52], [9.97, 7.04, 4.82], [2.23, 5.22, 2.84], [4.13, 1.19, 9.16]], "La": [[8.24, 3.94, 5.47], [0.51, 9.39, 5.43], [7.34, 8.13, 5.34], [0.32, 5.56, 6.99], [5.67, 1.04, 6.6]], "O": [[9.09, 6.11, 5.32], [0.01, 3.38, 8.52], [2.68, 6.5, 3.11], [4.24, 6.44, 10.77], [1.36, 4.65, 3.69], [10.19, 0.7, 7.13], [1.77, 2.14, 4.03], [4.09, 2.3, 8.29], [4.65, 7.6, 7.96], [9.44, 9.83, 9.23], [2.23, 4.01, 7.3], [1.48, 0.91, 9.19], [0.49, 8.4, 1.2], [3.02, 8.4, 0.36], [0.0, 1.4, 0.1], [8.81, 4.65, 7.71], [6.17, 5.3, 1.16], [2.28, 10.31, 4.14], [6.96, 1.49, 3.27], [2.7, 4.59, 1.7], [6.48, 6.3, 9.52], [8.78, 8.14, 1.44], [8.55, 2.29, 9.08], [9.44, 8.22, 4.37], [4.17, 1.42, 10.52], [0.58, 4.16, 0.28], [6.28, 7.9, 0.84], [4.22, 1.01, 4.69], [4.64, 4.77, 8.0], [7.24, 8.05, 7.74], [4.24, 0.02, 8.52], [6.86, 3.9, 3.25], [10.54, 8.0, 7.48], [7.22, 6.73, 3.04], [5.38, 2.64, 1.86], [4.75, 8.21, 3.4], [7.97, 1.8, 6.06], [6.32, 5.86, 6.82], [2.06, 0.94, 6.35], [9.95, 7.36, 9.98], [5.01, 5.6, 3.71], [7.95, 10.16, 6.33], [10.17, 2.95, 3.07], [1.94, 6.32, 10.64], [7.12, 9.47, 2.94], [9.83, 0.24, 4.64], [5.05, 9.34, 5.97], [6.67, 2.3, 10.5], [6.88, 0.65, 8.79], [8.63, 0.38, 1.52], [9.19, 4.5, 10.39], [1.09, 9.01, 9.51], [3.74, 7.06, 5.54], [0.48, 6.94, 5.08], [1.79, 10.72, 0.57], [5.99, 0.21, 1.23], [2.96, 3.98, 9.92], [10.79, 3.5, 5.56], [5.93, 3.55, 6.34], [2.53, 8.91, 6.93], [10.13, 5.9, 1.28]], "Si": [[10.06, 7.44, 0.79], [0.59, 3.25, 4.05], [9.33, 3.75, 8.93], [6.14, 6.94, 8.09], [3.98, 8.28, 6.63], [10.41, 8.55, 8.97], [9.03, 0.57, 5.98], [7.33, 8.08, 2.06], [4.01, 6.9, 3.93], [5.81, 6.51, 0.15], [1.59, 9.16, 0.26], [7.27, 0.18, 2.25], [2.58, 0.97, 4.8], [3.39, 3.79, 8.36], [6.28, 5.38, 2.76], [2.09, 4.72, 0.22], [5.49, 1.62, 0.59]], "Zn": [[10.03, 1.57, 1.85], [10.1, 0.89, 9.07], [4.2, 9.86, 4.09], [7.75, 9.8, 8.33], [0.86, 2.32, 7.1], [2.39, 10.48, 8.02]]}}, "density": {"method": "The volume that VASP's r²SCAN+rVV10 gave after the learned potential's quench.", "known_error": "It was 4% from the measured density (root mean square) in 45 oxide glasses and dense films.", "g_per_cm3": 3.46}, "thermal_conductivity": {"method": "Calculated by the harmonic theory of Allen and Feldman, in r²SCAN+rVV10 without spin, by our plane-wave PAW DFT code. That relaxed the cell's atoms again at its volume, to 0.003 eV/Å, and found its force constants by perturbation theory, at 500 eV and Γ. They were interpolated to 4×4×4 wavevectors, with the long-ranged forces of the Born charges. A mode's diffusivity sums its couplings to the others by the heat flux, and we gave that sum's delta function a Gaussian's standard deviation of 1.4 meV, which is four spacings of the lower half of the modes. The modes have Bose–Einstein statistics, and the structure is frozen at every temperature. Anharmonicity, the long free paths of sound waves, any electrons' heat and a film's interfaces are left out.", "known_error": "It usually reads low, and it failed its check on films. For about 55 bulk oxide glasses at room temperature, it gave a median 0.8 of the measured value, and 0.65 to 1.1 for eight in ten. About a quarter of those were measured as diffusivities, which we multiplied by our own heat capacities. For 19 oxide and nitride films the median was 0.8 too, but that range was 0.5 to 1.6, and it predicted the changes between one laboratory's films no better than assuming none. In–Zn and In–Ga–Zn oxides read 0.45 to 0.75, and no oxide of Hf or Zr could be checked. Other temperatures are nearly unchecked, and the cold values can be much lower still, as Si₃N₄'s was at 100 K.", "at_300_k_w_per_m_k": 0.607, "along_x_y_and_z_at_300_k_w_per_m_k": [0.615, 0.693, 0.512], "by_temperature_w_per_m_k": {"100 K": 0.342, "150 K": 0.446, "200 K": 0.517, "250 K": 0.568, "300 K": 0.607, "400 K": 0.66, "500 K": 0.694, "600 K": 0.716}}, "dielectric_response": {"method": "Perturbation theory in r²SCAN+rVV10 by our DFT code, on a shifted 2×2×2 mesh, with the ions' part from the harmonic modes at Γ. One soft mode can dominate that part in a cell.", "known_error": "These weren't themselves checked against measurements. In 356 oxide cells both constants were a median 2% above those of a method in VASP, whose static constant erred by about 25% against measured oxides. That one was 1.6 to 1.8 times too high for five of nine films with much La or Zr, and only 0.4 to 0.6 of the four highest measured constants, those of Nb₂O₅, SrTa₂O₆, LaLuO₃ and a bismuth borate.", "electronic_dielectric_constant": 2.73, "static_dielectric_constant": 7.87, "mean_born_charges_e": {"B": 2.16, "La": 3.87, "O": -1.73, "Si": 3.22, "Zn": 2.02}}, "run_times": ["r²SCAN+rVV10 relaxation, perturbation theory with a field and Allen–Feldman sums in our DFT code (98 atoms): 394 s on 16 vCPUs (AMD EPYC)."]}